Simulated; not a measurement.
{"formula": "Zr2Ir3Si", "space_group": "R-3m", "property": "orbital make-up of the electronic states", "method": {"name": "r²SCAN, with Löwdin's projections of the states", "program": "our DFT code", "known_error": "In our tests on 61 crystals, our DFT code and VASP agreed within 0.05 eV on a centre and 1 point on a share nine times in ten, but another choice of orbitals often changes a share by 10 to 60% of itself, and typically moves a centre by 0.1 eV, or by 0.3 for an early metal's d and 0.7 for a metal's p."}, "notes": ["Our DFT code projects the states on free atoms' orbitals, made orthogonal by Löwdin's method, and our own script averages over energy, so counts and shares are approximate.", "A shell's centre is the mean energy of the middle 80% of its filled states, over all its element's atoms, and its marks are the means around their 10% and 90% points. Its count includes its share of the bonds, so a formally empty shell has one too.", "Energies are from the Fermi level, and states are counted down to −12 eV, or −17 for Zr 4d and Si 3p. A shell may have gaps between its marks, so its centre is a mean and needn't be a level. Weight in a distant band can pull a mark far out, and the centre too.", "Densities of states are of both spins, and are converged to about 5%, except beside narrow peaks and in dips. Those at the Fermi level are averaged over about 0.1 eV, so beside a steep edge they take in its tail.", "The rest of the states lies in shells that aren't named, such as most elements' outer s, or in no orbital, as between the atoms. Most metals' empty p shells aren't projected on, so their neighbours' counts and shares take in part of that weight.", "These states are calculated without spin–orbit coupling, which would split Ir 5d."], "structure": {"cell": {"a": 5.355, "c": 11.71}, "sites": [["Zr", "6c", 0, 0, 0.3737], ["Ir", "9d", 0.5, 0, 0.5], ["Si", "3a", 0, 0, 0]], "relaxed_in": "r²SCAN", "starting_structure": "a calculated one from the Alexandria database"}, "values": {"filled_shells": {"Zr 4d": {"electrons_per_atom": 3.0, "centre_eV": -2.87, "lower_mark_eV": -6.0, "upper_mark_eV": -0.5}, "Ir 5d": {"electrons_per_atom": 8.0, "centre_eV": -3.53, "lower_mark_eV": -6.0, "upper_mark_eV": -1.1}, "Si 3p": {"electrons_per_atom": 2.9, "centre_eV": -4.82, "lower_mark_eV": -7.3, "upper_mark_eV": -1.3}}, "states_at_the_fermi_level_per_eV_per_atom": 0.48, "mean_states_per_eV_per_atom_in_ranges_from_the_fermi_level": {"−1.5 to 0 eV": 0.78, "−0.3 to 0 eV": 0.5, "0 to 0.3 eV": 0.53, "0 to 1.5 eV": 0.66}, "shares_at_the_fermi_level_percent": {"Zr 4d": 42, "Ir 5d": 35, "Si 3p": 9, "the rest": 15}, "states_at_the_fermi_level_per_eV_per_atom_of_its_element": {"Zr 4d": 0.59, "Ir 5d": 0.33, "Si 3p": 0.26}}, "ground_state": {"method": "r²SCAN", "program": "our DFT code", "energy_above_hull_meV_per_atom": 46, "magnetic_order": "none"}, "notes_on_the_results": {"notes": ["Within 1.5 eV of the Fermi level the density of states, per eV and atom and averaged over about 0.1 eV, is highest (1.25) at −1.05 eV. Within 1.5 eV of the Fermi level it is lowest (0.43) at +1.35 eV."]}, "run_times": {"this_property": ["Our DFT code, r²SCAN single point with density of states (6 atoms, 8×8×8 k-mesh, 15×15×15 k-mesh for the density of states): 10 s on 16 vCPUs (AMD EPYC)."]}}